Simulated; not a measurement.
{"material": "amorphous SiO₂/largely crystalline HfO₂ with an oxide layer of 50% In and 50% Sc", "family": "dipole layers between amorphous silica and largely crystalline hafnia", "design": {"dopant": "In", "codopant": "Sc", "share": 50}, "added_cations_1e14_per_cm2": {"In": 3.63, "Sc": 3.63}, "method": "Learned potentials made this structure. NEP89 quenched the two films, and PET-MAD relaxed them, and then, with every mass set to 25 u, melted the middle of the stack at 5000 K, held it at 3200 K for 4.5 ps, cooled it to 1400 K in 9 ps and then to 100 K, and relaxed it. r²SCAN at 500 eV (PAW, Γ point, dipole correction) then relaxed it for up to 12 steps, towards 0.12 eV/Å. Atoms tagged 0 stayed where the potentials put them, and those tagged 2 moved as one body. The undoped stacks' and crystalline oxides' values were calculated beforehand in the DFT code, with the same PAW files. A threshold shift is the vacuum step of a blank, which is the same stack with a layer of HfO₂, less this stack's.", "check_against_measurements": "This method missed its check: for six elements, differences between mean shifts were 0.32 V off, where 0.25 was allowed and predicting no change gives 0.44. That supports a large change's direction, and not its size. The other quantities are unchecked. No measured shift was compared for In. Measured with Sc alone, in other stacks: −0.05 V for a whole film of its oxide, with fixed charge taken out (Adachi et al., ECS Transactions 11(4), 157, 2007).", "limits": "There is no silicon channel, gate metal or fixed charge, and the layer was put at the interface by hand. The potentials have no explicit long-range electrostatics. PET-MAD's energies favour large dipoles more than r²SCAN's do, so it probably exaggerates differences between layers. The slab's free faces can set its gap. The melt's height is fixed by an assumed volume for each oxide, which the added thickness mostly repeats.", "note": "This is one small glass. Its step scatters from glass to glass by 0.6 to 1.2 V, depending on the layer, so only the mean of many is a prediction. A state's shares are as the DFT code divides it among the atoms, and another division would give other shares.", "zero_of_the_shifts": "The blank only adds HfO₂ to HfO₂, which should shift nothing, yet its vacuum step lies 0.26 ± 0.05 V from that of the stack with no layer, for an unknown cause. So the zero of these shifts is unsure by about that much, and those from the blank were mostly more negative than the measured ones. This layer's mean shift is negative from the blank and positive from the stack with no layer, so the calculation doesn't show which way it moves a threshold.", "threshold_shift_of_all_cells_V": {"mean": -0.08, "standard_error": 0.066, "cells": 127, "mean_from_the_stack_with_no_layer": 0.192}, "r2SCAN": {"vacuum_step_hafnia_less_silica_eV": -1.26, "slab_gap_eV": 3.802, "highest_filled_state_shares": {"Si": 0.0, "O": 0.94, "Hf": 0.05, "In": 0.0, "Sc": 0.01}, "lowest_empty_state_shares": {"Si": 0.02, "O": 0.57, "Hf": 0.08, "In": 0.28, "Sc": 0.05}, "threshold_shift_V": -0.159, "largest_force_left_eV_per_angstrom": 0.071, "dopants": {"In": {"effective_coordination_number": 4.74, "oxygen_bond_angstrom": 2.099, "share_of_its_oxygens_on_Si": 0.33, "share_of_its_oxygens_on_Hf": 0.72}, "Sc": {"effective_coordination_number": 4.49, "oxygen_bond_angstrom": 2.07, "share_of_its_oxygens_on_Si": 0.42, "share_of_its_oxygens_on_Hf": 0.74}}, "Si_O_Si_bridges": 41, "oxygens_on_one_Si": 14, "O_O_bonds": 0}, "structure_from_the_learned_potentials": {"cell_angstrom": [10.5, 10.5, 29.0], "elements": "Si O O Si Si Si Si O O Si Si O Si O O O O O O Si O O Si O O O O Si O Si O Si O O O O O O Si O O O Si O Si O Si Si O Si O Si Si O O Si O O O O O O O Si O Si O O O O O O O O O Hf Hf Hf O O O Hf O Hf O Hf O Hf Hf Hf O O O Hf O O Hf Hf O O Hf Hf O O O Hf O O Hf O O Hf O O O O O Hf Hf O O Hf O O Hf O O Hf Hf O O O O O O O O O O O Hf O O O O O O In O O Sc O O Sc Sc In O O In Sc In O O O", "tags": "00011000001101010111011001100101111101110100111110001101111001001010101012121222221222212211211211212121112211121121212211221222211121121121112211111111111111111111", "positions_angstrom": [[0.76, 0.581, 6.165], [4.452, 4.374, 8.331], [8.65, 3.185, 7.054], [7.294, 7.04, 13.521], [0.289, 6.862, 10.98], [4.683, 7.5, 6.865], [5.706, 1.906, 6.258], [0.191, 9.733, 6.872], [2.17, 0.05, 5.513], [8.631, 1.666, 6.465], [7.744, 7.473, 10.844], [3.236, 5.831, 9.952], [9.533, 9.768, 8.015], [0.591, 7.57, 12.457], [4.379, 6.017, 6.252], [0.231, 5.239, 11.293], [1.183, 1.844, 7.091], [0.427, 2.493, 10.72], [7.275, 2.81, 13.871], [8.221, 2.193, 12.624], [5.341, 3.475, 5.993], [5.943, 10.462, 9.63], [5.719, 2.914, 14.458], [3.704, 10.429, 7.768], [3.813, 7.754, 8.221], [7.333, 1.053, 11.824], [9.34, 7.43, 10.57], [9.352, 4.511, 7.658], [2.787, 3.875, 6.354], [4.485, 8.022, 14.399], [4.206, 8.718, 5.874], [10.012, 3.817, 10.729], [10.47, 10.198, 9.324], [5.448, 1.608, 15.44], [2.112, 2.412, 13.082], [2.296, 0.606, 15.43], [7.197, 1.58, 5.715], [7.237, 8.966, 11.238], [3.327, 4.259, 9.545], [7.372, 6.424, 12.023], [8.646, 0.603, 7.708], [2.654, 4.843, 13.285], [1.56, 3.396, 7.302], [2.054, 3.38, 8.847], [3.016, 7.403, 9.658], [8.602, 8.08, 13.511], [10.211, 8.162, 13.693], [3.232, 3.504, 12.616], [3.523, 8.458, 10.818], [7.62, 7.162, 8.013], [9.89, 1.242, 5.472], [4.726, 0.668, 8.798], [6.386, 10.356, 11.186], [4.975, 10.336, 12.01], [8.622, 8.436, 8.01], [3.494, 9.619, 12.004], [7.05, 6.917, 9.5], [3.514, 3.59, 11.006], [7.461, 6.069, 14.762], [9.582, 4.357, 9.254], [0.354, 4.46, 7.023], [2.074, 10.471, 12.002], [4.675, 0.869, 5.538], [4.265, 4.461, 6.707], [3.527, 1.098, 9.824], [3.661, 10.243, 6.143], [1.36, 7.403, 9.867], [8.454, 5.859, 7.429], [10.474, 9.695, 14.188], [5.608, 1.663, 7.875], [10.012, 3.567, 17.685], [6.298, 7.531, 7.126], [10.131, 1.519, 19.873], [6.664, 1.481, 23.526], [7.545, 3.472, 17.426], [5.226, 1.48, 22.0], [6.482, 8.325, 17.437], [10.482, 4.975, 21.996], [6.338, 10.228, 21.713], [9.109, 4.974, 23.464], [3.813, 6.735, 21.52], [10.476, 1.479, 21.997], [4.659, 2.994, 13.249], [5.224, 8.481, 22.006], [3.811, 10.233, 21.518], [7.812, 10.228, 23.098], [9.071, 3.219, 21.512], [6.372, 4.938, 18.297], [7.814, 6.727, 23.098], [7.815, 3.224, 23.096], [9.944, 4.626, 15.121], [3.53, 9.051, 13.564], [3.853, 8.485, 23.478], [1.64, 1.107, 17.416], [7.717, 1.415, 19.051], [9.064, 6.729, 21.513], [6.224, 1.727, 17.611], [8.997, 10.301, 19.436], [1.412, 8.48, 23.525], [5.168, 5.123, 19.922], [2.562, 6.729, 23.102], [3.492, 2.9, 19.326], [6.347, 3.228, 21.705], [10.292, 10.204, 17.69], [2.519, 9.663, 17.846], [3.816, 6.577, 19.445], [1.098, 3.227, 21.705], [6.67, 4.976, 23.526], [1.03, 1.024, 13.839], [3.814, 1.254, 17.54], [5.013, 3.417, 17.968], [2.563, 3.227, 23.099], [7.698, 8.77, 19.021], [4.687, 8.432, 19.727], [1.091, 6.729, 21.712], [4.978, 6.458, 17.646], [1.089, 10.23, 21.712], [1.14, 4.939, 18.212], [2.559, 10.23, 23.102], [9.105, 8.479, 23.468], [8.018, 8.614, 16.208], [8.935, 3.181, 19.371], [3.854, 1.48, 23.474], [3.82, 3.226, 21.516], [9.113, 3.018, 15.972], [6.339, 6.73, 21.714], [1.418, 4.977, 23.525], [10.476, 8.48, 21.998], [5.231, 4.977, 22.001], [2.156, 6.848, 18.428], [5.002, 8.748, 15.782], [10.206, 8.515, 19.869], [9.061, 10.23, 21.511], [7.787, 4.866, 19.69], [5.067, 1.492, 19.819], [6.665, 8.478, 23.528], [2.021, 5.093, 16.293], [7.911, 1.289, 16.305], [1.412, 1.483, 23.526], [5.676, 10.209, 17.761], [3.958, 10.344, 19.256], [2.403, 1.152, 19.557], [3.858, 4.978, 23.47], [9.105, 1.474, 23.471], [0.115, 1.626, 15.818], [9.539, 1.643, 13.429], [5.837, 7.751, 13.562], [4.043, 5.307, 16.023], [0.179, 7.254, 14.958], [1.966, 3.026, 17.905], [8.887, 6.697, 19.417], [10.328, 4.941, 19.851], [7.544, 6.504, 17.704], [4.176, 0.121, 15.93], [1.45, 0.918, 10.082], [8.98, 6.483, 16.033], [10.191, 6.624, 17.742], [2.669, 4.766, 19.55], [9.169, 10.283, 15.816], [1.284, 5.518, 14.521], [0.889, 8.391, 18.126], [5.596, 4.217, 15.401], [8.693, 3.411, 11.642], [3.518, 6.816, 14.782]]}, "structure_after_r2SCAN": {"cell_angstrom": [10.5, 10.5, 29.0], "elements": "Si O O Si Si Si Si O O Si Si O Si O O O O O O Si O O Si O O O O Si O Si O Si O O O O O O Si O O O Si O Si O Si Si O Si O Si Si O O Si O O O O O O O Si O Si O O O O O O O O O Hf Hf Hf O O O Hf O Hf O Hf O Hf Hf Hf O O O Hf O O Hf Hf O O Hf Hf O O O Hf O O Hf O O Hf O O O O O Hf Hf O O Hf O O Hf O O Hf Hf O O O O O O O O O O O Hf O O O O O O In O O Sc O O Sc Sc In O O In Sc In O O O", "tags": "00011000001101010111011001100101111101110100111110001101111001001010101012121222221222212211211211212121112211121121212211221222211121121121112211111111111111111111", "positions_angstrom": [[0.76, 0.581, 6.165], [4.452, 4.374, 8.331], [8.65, 3.185, 7.054], [7.363, 6.732, 13.335], [0.349, 6.698, 10.782], [4.683, 7.5, 6.865], [5.706, 1.906, 6.258], [0.191, 9.733, 6.872], [2.17, 0.05, 5.513], [8.631, 1.666, 6.465], [7.806, 7.308, 10.745], [3.298, 5.768, 10.02], [9.533, 9.768, 8.015], [0.718, 7.469, 12.174], [4.379, 6.017, 6.252], [0.346, 5.09, 11.263], [1.183, 1.844, 7.091], [0.46, 2.382, 10.623], [7.394, 2.556, 13.754], [8.327, 2.004, 12.485], [5.341, 3.475, 5.993], [5.964, 10.366, 9.525], [5.823, 2.541, 14.3], [3.704, 10.429, 7.768], [3.813, 7.754, 8.221], [7.465, 0.884, 11.657], [9.382, 7.208, 10.376], [9.352, 4.511, 7.658], [2.787, 3.875, 6.354], [4.587, 7.755, 14.194], [4.206, 8.718, 5.874], [10.058, 3.709, 10.665], [10.473, 10.147, 9.326], [5.613, 1.2, 15.204], [2.118, 2.321, 12.989], [2.447, 0.277, 15.187], [7.197, 1.58, 5.715], [7.338, 8.819, 11.13], [3.354, 4.215, 9.542], [7.474, 6.162, 11.829], [8.646, 0.603, 7.708], [3.097, 4.585, 13.31], [1.56, 3.396, 7.302], [2.054, 3.38, 8.847], [3.042, 7.311, 9.612], [8.699, 7.764, 13.304], [10.32, 7.867, 13.453], [3.409, 3.219, 12.527], [3.512, 8.349, 10.785], [7.62, 7.162, 8.013], [9.89, 1.242, 5.472], [4.726, 0.668, 8.798], [6.484, 10.206, 11.05], [5.092, 10.199, 11.891], [8.622, 8.436, 8.01], [3.607, 9.512, 11.934], [6.998, 6.838, 9.444], [3.615, 3.454, 10.933], [7.487, 5.708, 14.524], [9.582, 4.357, 9.254], [0.354, 4.46, 7.023], [2.19, 10.353, 11.958], [4.675, 0.869, 5.538], [4.265, 4.461, 6.707], [3.556, 1.055, 9.848], [3.661, 10.243, 6.143], [1.382, 7.238, 9.637], [8.454, 5.859, 7.429], [10.596, 9.395, 13.926], [5.608, 1.663, 7.875], [10.179, 3.155, 17.251], [6.298, 7.531, 7.126], [10.477, 0.982, 19.373], [6.99, 0.938, 23.097], [7.719, 2.963, 16.942], [5.552, 0.937, 21.572], [6.595, 7.819, 17.2], [10.807, 4.432, 21.567], [6.664, 9.686, 21.285], [9.434, 4.431, 23.036], [4.138, 6.192, 21.092], [10.802, 0.936, 21.569], [4.793, 2.53, 13.052], [5.549, 7.938, 21.577], [4.136, 9.69, 21.089], [8.137, 9.685, 22.67], [9.396, 2.677, 21.084], [6.556, 4.41, 17.804], [8.14, 6.184, 22.67], [8.14, 2.682, 22.668], [9.982, 4.206, 14.687], [3.736, 8.968, 13.493], [4.178, 7.942, 23.049], [1.761, 0.613, 17.23], [8.018, 0.914, 18.687], [9.39, 6.187, 21.085], [6.461, 1.196, 17.332], [9.262, 9.746, 19.041], [1.738, 7.937, 23.097], [5.456, 4.642, 19.494], [2.887, 6.187, 22.674], [3.726, 2.376, 18.96], [6.673, 2.685, 21.276], [10.495, 9.633, 17.292], [2.707, 9.171, 17.521], [4.052, 6.026, 19.014], [1.423, 2.684, 21.276], [6.995, 4.433, 23.097], [1.163, 0.767, 13.723], [3.98, 0.761, 17.26], [5.267, 2.836, 17.689], [2.889, 2.684, 22.671], [7.923, 8.282, 18.712], [5.001, 7.882, 19.25], [1.416, 6.186, 21.284], [5.146, 5.937, 17.203], [1.414, 9.688, 21.283], [1.355, 4.421, 17.816], [2.885, 9.688, 22.673], [9.43, 7.937, 23.04], [8.126, 8.106, 15.935], [9.204, 2.662, 18.946], [4.18, 0.937, 23.046], [4.145, 2.683, 21.088], [9.222, 2.518, 15.529], [6.665, 6.188, 21.286], [1.743, 4.434, 23.097], [10.801, 7.937, 21.569], [5.556, 4.434, 21.573], [2.405, 6.306, 17.959], [5.214, 8.361, 15.564], [10.513, 7.988, 19.454], [9.386, 9.687, 21.083], [8.02, 4.293, 19.216], [5.342, 0.944, 19.444], [6.99, 7.936, 23.1], [2.043, 4.605, 15.85], [8.06, 0.774, 15.938], [1.738, 0.94, 23.098], [5.891, 9.738, 17.472], [4.194, 9.815, 18.89], [2.65, 0.65, 19.267], [4.184, 4.436, 23.042], [9.43, 0.931, 23.042], [0.265, 1.195, 15.609], [9.624, 1.479, 13.342], [5.876, 7.398, 13.295], [4.034, 5.015, 15.464], [0.284, 6.849, 14.627], [2.163, 2.53, 17.566], [9.107, 6.116, 19.035], [10.582, 4.415, 19.456], [7.721, 6.038, 17.413], [4.309, -0.281, 15.622], [1.492, 0.812, 10.042], [9.103, 6.008, 15.717], [10.388, 6.086, 17.361], [2.922, 4.262, 19.16], [9.266, 9.75, 15.544], [1.26, 5.032, 14.123], [1.119, 7.827, 17.652], [5.635, 3.842, 15.228], [8.754, 3.276, 11.564], [3.455, 6.725, 14.584]]}, "run_times": ["melt and quench of 2 cells with the learned potential PET-MAD, 64 runs (164 atoms): 2,557 to 7,213 s each on 4 vCPUs (AMD EPYC, Intel Xeon).", "r²SCAN relaxation, 128 runs (164 atoms): 101 to 719 s each on 16 vCPUs (AMD EPYC, Intel Xeon).", "HSE06 single point, 4 runs (164 atoms): 594 to 761 s each on 16 vCPUs (AMD EPYC, Intel Xeon)."]}